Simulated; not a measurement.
{"formula": "Ti2N", "space_group": "P4_2/mnm", "property": "lattice thermal conductivity", "of": {"temperature_K": 600}, "method": {"name": "the phonons' Boltzmann equation with three-phonon, four-phonon and isotope scattering but none by electrons, and wave-like tunnelling between branches, on forces from r²SCAN", "program": "The DFT code, phono3py 4.13 and FourPhonon 1.3, with our own scripts for the force constants", "known_error": "In our test on six metals, against the lattice's part in published calculations that have the electrons' scattering, three came within 15% and three were about 2 to 4 times too high, and four carbides and nitrides that we checked for their high values were 4 to 9 times too high."}, "notes": ["The conductivity is a mean over directions, for the perfect lattice as it is at 0 K, whether or not that survives to this temperature.", "The force constants were fitted to the forces in 108 randomly displaced supercells, without the long-range forces of Born charges, which need a gap.", "In r²SCAN the crystal has no gap, or one of under 0.1 eV. Heat that electrons carry, which is most of a good metal's, is left out, and so is their scattering of phonons. In our test, InAs, InSb and black phosphorus, whose calculated gaps are under 0.1 eV, came within 13% of their measured conductivities. Cu, TiC and θ-TaN came within 15% of the lattice's part in published calculations that have that scattering, but W was 4 times as high. Al was about 2 to 3.5 times as high as published even without it.", "The strongest bonds set the cubic forces' share, which says little of a loosely held atom.", "The carriers' medians are weighted by the heat that each mode carries, and that of the free path needn't be the product of the other two. These medians follow whichever modes still carry the heat, so more scattering can raise them.", "Branches are counted from the lowest at each wavevector.", "The phonons' mesh has 2,057 wavevectors, and a listed mode's share of the heat is that of all its equivalent wavevectors together. The modes nearest Γ also stand for the longer waves that the mesh misses, so their shares, and those of the lowest frequencies, depend on the mesh.", "The grains' walls are taken to scatter every phonon.", "The heat capacity and the diffusivity too are the vibrations' alone.", "The supercells' electrons are smeared by 0.2 eV, which weakens any anomaly that comes from the Fermi surface.", "Wavevectors q are in the reciprocal axes of the conventional cell."], "caution": "Some of these results are doubtful; see the notes after them.", "values": {"conductivity_W_per_m_K": 26, "conductivity_by_axis_W_per_m_K": {"a": 24, "b": 24, "c": 30}, "isotopically_pure_conductivity_W_per_m_K": 28, "conductivity_in_100_nm_grains_W_per_m_K": 18, "lattice_thermal_diffusivity_mm2_per_s": 8.1, "isochoric_heat_capacity_MJ_per_m3_K": 3.14, "heat_carriers": {"median_free_path_nm": 37, "median_speed_km_per_s": 3.9, "median_lifetime_ps": 9.8, "percent_of_heat_capacity_that_carries_half_the_heat": 3.9}, "frequency_below_which_heat_is_carried_cm-1": {"50%": 164, "90%": 239}, "percent_of_heat_by_frequency_cm-1": {"0 to 50": 9, "50 to 100": 10, "100 to 150": 23, "150 to 200": 32, "200 to 250": 18, "250 to 300": 4, "over 300": 4}, "percent_of_heat_by_branch": {"1": 19, "2": 19, "3": 21, "4": 24, "5": 6, "6": 2, "7 to 18": 8}, "modes_that_carry_the_most_heat": [{"branch": 3, "at": "q = (1/11, 0, 0)", "equivalent_wavevectors": 4, "frequency_cm-1": 48, "speed_km_per_s": 7.4, "lifetime_ps": 37, "percent_of_heat": 1.6}, {"branch": 2, "at": "q = (1/11, 0, 0)", "equivalent_wavevectors": 4, "frequency_cm-1": 34, "speed_km_per_s": 5.5, "lifetime_ps": 56, "percent_of_heat": 1.3}, {"branch": 1, "at": "q = (1/11, 0, 0)", "equivalent_wavevectors": 4, "frequency_cm-1": 34, "speed_km_per_s": 5.5, "lifetime_ps": 56, "percent_of_heat": 1.3}, {"branch": 4, "at": "q = (2/11, 1/11, 1/17)", "equivalent_wavevectors": 16, "frequency_cm-1": 133, "speed_km_per_s": 7.4, "lifetime_ps": 11, "percent_of_heat": 1.2}, {"branch": 1, "at": "q = (1/11, 0, 1/17)", "equivalent_wavevectors": 8, "frequency_cm-1": 45, "speed_km_per_s": 5.1, "lifetime_ps": 32, "percent_of_heat": 1.1}, {"branch": 3, "at": "q = (0, 0, 1/17)", "equivalent_wavevectors": 2, "frequency_cm-1": 61, "speed_km_per_s": 9.3, "lifetime_ps": 29, "percent_of_heat": 1.0}, {"branch": 4, "at": "q = (2/11, 1/11, 2/17)", "equivalent_wavevectors": 16, "frequency_cm-1": 164, "speed_km_per_s": 7.4, "lifetime_ps": 9.8, "percent_of_heat": 1.0}, {"branch": 4, "at": "q = (1/11, 0, 2/17)", "equivalent_wavevectors": 8, "frequency_cm-1": 131, "speed_km_per_s": 8.5, "lifetime_ps": 13, "percent_of_heat": 1.0}], "heat_capacity_weighted_anharmonic_linewidth_percent_of_frequency": 0.85, "cubic_forces_at_classical_thermal_displacements_percent_of_harmonic": 18, "four_phonon_percent_of_heat_carrying_phonons_scattering": 7, "tunnelling_percent_of_conductivity": 0}, "structure": {"cell": {"a": 4.936, "c": 3.022}, "sites": [["Ti", "4f", 0.2968, 0.2968, 0], ["N", "2a", 0, 0, 0]], "relaxed_in": "r²SCAN", "starting_structure": "a measured one from the Crystallography Open Database"}, "ground_state": {"method": "r²SCAN", "program": "dft", "energy_above_hull_meV_per_atom": 0, "magnetic_order": "none"}, "notes_on_the_results": {"notes": ["Its phonons live so long that scattering by electrons, which is left out, may well dominate. So the conductivity may be several times too high, and fall too fast with temperature.", "The conductivity would be 9% higher without four-phonon scattering, and 1% lower in the relaxation-time approximation.", "Our own correction for the longest sound waves, which phono3py's mesh samples poorly, gives 5% of the conductivity.", "A separate calculation of its harmonic spectrum, by frozen waves, found no imaginary mode at its own wavevectors."]}, "run_times": {"this_property": ["Drawing of randomly displaced supercells: 1 s on 4 vCPUs (AMD EPYC).", "r²SCAN single point, 110 runs: from 7 s (18 atoms, 96 k-points) to 38 s (30 atoms, 4×4×4 k-mesh) on 16 vCPUs, summing to 32 min.", "r²SCAN single point, 2 runs (18 atoms, 75 k-points): 30 to 32 s each on 4 vCPUs (Intel Xeon).", "phono3py and FourPhonon, phonon Boltzmann transport with three-phonon scattering and randomly sampled four-phonon processes, after a fit of force constants to given forces (6 atoms, 2,057 three-phonon q-points): 4.8 min on 16 vCPUs (AMD EPYC).", "Together these used 9.9 vCPU-hours."]}}